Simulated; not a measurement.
{"property": "energy of a planar fault", "host": "Zr", "host_structure": "hcp", "fault": "I2 stacking fault on (0 0 0 1)", "condition": "+3% of normal strain", "series": ["The I2 stacking fault on (0 0 0 1) in hcp Zr, by normal strain"], "definition": "The energy is the excess over the perfect crystal, for each unit of the fault's area. The strain lies along the normal, with the plane's lattice held. Every functional's energy is at r²SCAN's constant normal stress, and counts the work done against that, which is most of the strain's effect, so their agreement on it says little.", "method": "r²SCAN, with plane waves and PAW, in a periodic cell of 10 atoms with no vacuum, and one fault in its 27 Å. The stacking defines the structure, so none was searched for. The atoms and the cell relaxed along the normal, keeping the threefold symmetry. The plane waves faded out smoothly about a cutoff of 300 eV, with Gaussian smearing of 0.2 eV, and energies are taken to zero width. It was relaxed on 19×19×3 (generalised) k-points, and its energy is on 34×34×4 (generalised). The DFT code's search for lower electronic states ran on each final structure, and included magnetic ones. PBEsol, RPBE and LDA repeated it as single points on r²SCAN's structures, at 300, 300 and 300 eV. The structures were scaled by 0.986 for PBEsol, 1.007 for RPBE and 0.976 for LDA, which brings the pure host to that functional's own volume. There is no spin–orbit coupling, and no vibration or temperature. Neighbours are listed out to 3.89 Å, or to 1.22 times the nearest one's distance if that is more.", "known_errors": "Against measured intrinsic faults in eight fcc metals, three of them from compilations, the median error was 7% (11 mJ/m²) in r²SCAN, 9% in PBEsol and 21% in RPBE. Other stackings weren't checked, nor any hcp metal but Co. Cells half as long again moved 14 faults' energies by 1.2 mJ/m² (0.5%) on average, and at most by 9 (2.5%). A metal's expansion is an estimate, corrected by the finer mesh's stress and a guessed stiffness, and can differ by 0.05 Å from its relaxed structure's. The effect of strain or of carriers hasn't been checked against measurements.", "fault_energy_mJ_per_m2": {"r2SCAN": 264, "PBEsol": 206, "RPBE": 215, "LDA": 190}, "agreement": "The methods agree on the sign. They span 74, or 34% of their mean size.", "at_the_fault_r2SCAN": {"energy_for_each_cell_of_the_plane_meV": 150.3, "area_of_that_cell_ang2": 9.12, "on_the_coarser_mesh_mJ_per_m2": 264, "expansion_along_the_normal_ang": 0.06, "layers_by_cubic_or_hexagonal_stacking": "hhhhcchhhh", "nearest_inequivalent_atoms": [{"element": "Zr", "height_ang": -4.0, "stacking": "hexagonal", "neighbours_ang": "6 Zr at 3.245, 6 Zr at 3.260"}, {"element": "Zr", "height_ang": -1.33, "stacking": "cubic", "neighbours_ang": "6 Zr at 3.245, 6 Zr at 3.259"}]}, "perfect_crystal_r2SCAN": {"space_group": "P6_3/mmc (194)", "unstrained_cell_to_which_the_indices_refer": {"a_ang": 3.245, "b_ang": 3.245, "c_ang": 5.155, "alpha": 90.0, "beta": 90.0, "gamma": 120.0}, "bulk_modulus_at_fixed_shape_and_sites_GPa": 95, "stress_xx_yy_zz_GPa_tension_positive": [1.8, 1.8, 4.6], "atoms": [{"element": "Zr", "neighbours_ang": "12 Zr at 3.247"}]}, "structure_r2SCAN": {"space_group": "R-3m (166)", "cell_ang": [[3.245, 0.0, 0.0], [1.622, 2.81, 0.0], [-1.622, -0.937, 26.607]], "atoms_ang": ["Zr 0.000 0.000 -0.027", "Zr 3.245 1.873 2.627", "Zr 0.000 0.000 5.277", "Zr 3.245 1.873 7.948", "Zr 0.000 0.000 10.614", "Zr 1.622 0.937 13.280", "Zr 3.245 1.873 15.947", "Zr 1.622 0.937 18.617", "Zr 3.245 1.873 21.267", "Zr 1.622 0.937 23.922"]}, "run_times": ["r²SCAN relaxation of the perfect crystal, in the DFT code (2 atoms): 15 s on 8 vCPUs (AMD EPYC).", "r²SCAN relaxation of a fault, with single points of it and of the perfect crystal, in the DFT code (10 atoms): 197 s on 16 vCPUs (AMD EPYC 9755).", "PBEsol search for the perfect crystal's volume, in the DFT code (2 atoms): 27 s on 8 vCPUs (Intel Xeon).", "PBEsol single points on r²SCAN's structures, in the DFT code (10 atoms): 82 s on 16 vCPUs (AMD EPYC 9755).", "RPBE search for the perfect crystal's volume, in the DFT code (2 atoms): 25 s on 8 vCPUs (Intel Xeon).", "RPBE single points on r²SCAN's structures, in the DFT code (10 atoms): 94 s on 16 vCPUs (AMD EPYC 9755).", "LDA search for the perfect crystal's volume, in the DFT code (2 atoms): 25 s on 8 vCPUs (Intel Xeon).", "LDA single points on r²SCAN's structures, in the DFT code (10 atoms): 78 s on 16 vCPUs (AMD EPYC 9755)."]}